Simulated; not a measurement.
{"title": "H₂O adding across the Ti–N back bond (to *NH) of (*N)₂(*NH)TiF, on β-Si₃N₄(0001) with 6.0 NH₂ and 6.0 NH per nm²", "sort": "addition across a back bond", "process": "chemical etching, by neutral molecules or atoms in a vacuum, with no ions, light or solvent", "equation": "(*N)₂(*NH)TiF + H₂O(g) → (*N)₂TiF(OH)···*NH₂", "notation": "A star marks an atom that is bound to the rest of the solid, a dot a dangling bond, and (g) one molecule or atom in the gas.", "surface": "β-Si₃N₄(0001) with 6.0 NH₂ and 6.0 NH per nm². Ti took the place of the reacting Si atom. On the reacting Ti atom, F took the place of NH₂.", "molecules": ["H₂O, water"], "series": [{"series": "A molecule breaks one of a surface atom's bonds (the proton's relay: none; the surface: β-Si₃N₄(0001) with 6.0 NH₂ and 6.0 NH per nm²; the site: 1; the bond: to *NH (a back bond); the atom's end groups: F; the atom's bonds to the solid: 3; the reacting element: Ti)", "what_changes": "the etchant", "here": "H₂O"}, {"series": "A molecule breaks one of a surface atom's bonds (the etchant: H₂O; the proton's relay: none; the surface: β-Si₃N₄(0001) with 6.0 NH₂ and 6.0 NH per nm²; the site: 1; the bond: to *NH (a back bond); the atom's end groups: F; the atom's bonds to the solid: 3)", "what_changes": "the reacting element", "here": "Ti"}, {"series": "A molecule breaks one of a surface atom's bonds (the etchant: H₂O; the proton's relay: none; the surface: β-Si₃N₄(0001) with 6.0 NH₂ and 6.0 NH per nm²; the site: 1; the atom's end groups at first: F; the reacting element: Ti; the kind of bond: one to the solid; the earlier steps' gas: HF)", "what_changes": "the number of earlier steps on that atom", "here": "0, (*N)₂(*NH)TiF, bond to *NH (a back bond)"}], "method": {"slab": "The slab was cut from the bulk crystal, with five atomic planes. Its lowest layers are held at the bulk's places, and their cut bonds are capped with H. Its top was annealed with the learned potential PET-MAD-S 1.6, and r²SCAN+rVV10 then chose among several forms. For this record DFT relaxed all but the 60 held atoms of the slab's 157 (TiSi₄₄N₆₈H₄₃F), in a periodic cell of 13.16 by 13.16 Å at 120° (1.50 nm²) that is 25 Å high. The cell's sides and the held atoms' places were set beforehand, with our DFT code, another plane-wave PAW code.", "dft": "Plane-wave PAW DFT in VASP 6.6.1, with a cutoff of 500 eV, the Γ point alone, Gaussian smearing of 0.01 eV and a dipole correction. Each gas is one molecule in a box, at the same cutoff. The PAW datasets are VASP's F_GW_new, H_GW, N_GW_new, O_GW_new, Si and Ti_sv_GW, whose projectors are applied in real space on slabs. Structures were converged on r²SCAN+rVV10's own forces, to 0.03 eV/Å unless a doubt says otherwise, by our optimiser, in which a learned potential only chooses the next point. Each energy is then a single point from a fresh start, with its total moment held at a whole number. Where a closed shell on a slab had orbitals that polarise easily, or a narrow gap, a start with opposed moments was tried too, and a triplet if that won, if the gap was narrow or, in r²SCAN+rVV10, if one atom had filled and empty levels close together. A molecule with a small gap was tried at other total moments. Other methods began from r²SCAN+rVV10's moments, and on a slab kept an open shell's total. The lowest state is given, and that search can miss a lower one. The values in HSE06-D3(BJ), rev-vdW-DF2 and RPBE are such single points on r²SCAN+rVV10's structures, and not those methods' own minima or saddles. RPBE has no dispersion term, so can put a state that dispersion binds, as it does a large adsorbed molecule, far too high. Short launches in RPBE start each run, seed its spins, and print the charges of r²SCAN+rVV10's orbitals, which they then hold still. Their energies and forces, of which VASP can warn, aren't used. HSE06's exact exchange is on VASP's coarser grid (PRECFOCK = Fast), which by an estimate puts about 1% of such cases off by 0.02 to 0.05 eV, or over 10% of a small value.", "search": "Paths were searched with the potential PET-MAD (PET-MAD-S 1.6, learned from r²SCAN without spin), with D3(BJ) added. From 1 choice of reacting atoms it relaxed 155 poses with the bonds half made, tried to climb from 5 of them to saddles, and drove the bonds from 16 other starts, and found 18 paths, repeats included. 3 of the lowest paths were then tried in DFT. The record gives one that runs downhill from the gas if there is one, and otherwise the lowest, preferring those without side reactions. Each saddle has a negative curvature in DFT, and was followed down on both sides. A lower path, or another reaction altogether, may exist. Any barrier between the gas and the path's start wasn't searched for in DFT. Beside those counts, a second search from 24 new starts, with another learned potential, offered DFT one further path. The lowest product was also sought by a second search, from new starts.", "clusters": "A value “on a cluster” is the slab's in HSE06-D3(BJ), plus the named method's less HSE06-D3(BJ)'s on H10FN3OSiTi, which is cut from each structure around the reacting atoms, with H on its 7 cut bonds. A gas is its own cluster. Those runs are PySCF's, all-electron and scalar-relativistic (X2C), with density fitting and no counterpoise correction. The functionals are in x2c-TZVPPall with added diffuse functions, and the VV10 and rVV10 terms are evaluated on densities that were converged without them. CCSD(T) is on restricted Hartree–Fock orbitals in x2c-TZVPPall, with a frozen core, and without the empty natural orbitals that MP2 and HSE06 hardly fill. MP2 adds those orbitals and the step to x2c-QZVPPall with diffuse functions, without extrapolating. Whatever the cluster leaves out, such as most of a molecule's binding by dispersion, stays the hybrid's. As a test of the cut, the change from r²SCAN+rVV10 to HSE06-D3(BJ) in the barrier differs by 0.02 eV between cluster and slab, or 3% of that value. In six steps of deposition, ωB97M-V's values on a cluster lay a mean 0.07 eV (6%) from its values on the whole slab in our DFT code, mostly binding more, and 0.19 eV (25%) for one adsorption.", "zero_point_terms": "They are harmonic, from the vibrations of 10 atoms at and around the reacting bonds, with all the others held. DFT's are from central differences of 0.03 Å, which soften the turning of an X–H, so that a free H₂'s or HF's reads up to about 200i cm⁻¹. "}, "known_errors": ["Where 17 saddles from the same search were set against experiments, mostly for small molecules on silicon and metals, r²SCAN+rVV10's energy from the gas was off by 0.38 eV on average (70% of their mean size), and too low in 16. Against seven measured activation energies of eliminations from silanes, halodisilanes and germanes in the gas, r²SCAN+rVV10 with zero-point terms was off by 0.18 eV on average (8%), and missed our mark on the changes between like reactions (0.28 eV off, or about 100% of their mean size). On those molecules ωB97M-V (7%) and CCSD(T) (5%) met our marks. The highest step of one atom's removal didn't predict the measured activation energies of eight whole etches of Si and SiO₂, and missed our mark. Three of those, all by halogens or their atoms, had a stage for which no path to a stable product was found, and the other five were off by 0.8 eV on average (about 80%). These checks, and any counts of repeated searches, are from calculations in our DFT code, another code. The quickest 26 of 28 steps that were searched afresh in both codes had the same sort of outcome, though in one a search found only a part of the path. Their r²SCAN+rVV10 barriers and other energies differed by a mean 0.018 eV (under 2%), and by at most 0.05 eV but for two reaction energies (0.13 and 0.28 eV), whose searches probably found different products. The other 2 weren't compared.", "In a random 44 steps with a whole barrier, a harder search from another seed moved that by a mean 0.04 eV (3%), and lowered no highest saddle by over 0.05 eV, but in two it found only a barrier 0.3 or 0.5 eV (5 or 48%) higher. Of eight with a partial or stray path, it lowered one by 1.05 eV (75% of those barriers' mean). Of 11 with no barrier, it gave a saddle in one. ", "Energies are electronic ones, extrapolated to no smearing, with no zero-point, thermal or entropy terms and no spin–orbit coupling. They hold for this slab and coverage, and the slab's size wasn't varied for this case."], "doubts": ["The crystal's own narrow channels run straight through the slab, to its held back."], "reacting_bonds": {"mechanism_searched": "The reacting Ti atom gains OH, and its N gains H. The learned potential found no product in which those two stay apart, so they may keep a dative bond (···).", "site_and_mechanism": "directly", "bonds_to_form": ["Ti85–O158", "N99–H159"], "bonds_to_break": ["O158–H159"], "bonds_free_to_break_or_stay": ["Ti85–N99"]}, "outcome": "One saddle was found on the path.", "values": [{"quantity": "barrier", "definition": "The energy of the saddle less that of the adsorbed complex. The path itself starts 0.16 eV above the latter, and no barrier between those two was calculated.", "eV": {"r²SCAN+rVV10": 0.63, "CCSD(T) on a cluster": 0.83, "HSE06-D3(BJ)": 0.76, "rev-vdW-DF2": 0.72, "RPBE": 1.17, "ωB97M-V on a cluster": 0.81}, "agreement": "The slab's 3 methods with dispersion span 0.13 eV, or 21% of r²SCAN+rVV10's value.", "zero_point_term_to_add_eV": {"r²SCAN+rVV10": -0.07}}, {"quantity": "saddle's energy from the gas", "definition": "The energy of the saddle less that of the reactants apart. It's negative where the saddle lies below the gas's level.", "eV": {"r²SCAN+rVV10": 0.08, "CCSD(T) on a cluster": 0.31, "HSE06-D3(BJ)": 0.25, "rev-vdW-DF2": 0.2, "RPBE": 0.91, "ωB97M-V on a cluster": 0.31}, "agreement": "The slab's 3 methods with dispersion agree on the sign, and span 0.17 eV. RPBE, without dispersion, has the same sign as r²SCAN+rVV10.", "zero_point_term_to_add_eV": {"r²SCAN+rVV10": 0.02}}, {"quantity": "reverse barrier", "definition": "The energy of the saddle less that of the path's end.", "eV": {"r²SCAN+rVV10": 0.58, "CCSD(T) on a cluster": 0.7, "HSE06-D3(BJ)": 0.59, "rev-vdW-DF2": 0.56, "RPBE": 0.63, "ωB97M-V on a cluster": 0.71}, "agreement": "The slab's 3 methods with dispersion span 0.03 eV, or 5% of r²SCAN+rVV10's value.", "zero_point_term_to_add_eV": {"r²SCAN+rVV10": -0.13}}, {"quantity": "adsorption energy", "definition": "The energy of the adsorbed complex less that of the reactants apart. It's negative where the gas binds, before it reacts. Only places near the reacting sites were searched.", "eV": {"r²SCAN+rVV10": -0.55, "CCSD(T) on a cluster": -0.52, "HSE06-D3(BJ)": -0.51, "rev-vdW-DF2": -0.52, "RPBE": -0.26, "ωB97M-V on a cluster": -0.5}, "agreement": "The slab's 3 methods with dispersion agree on the sign, and span 0.04 eV, or 7% of r²SCAN+rVV10's value. RPBE, without dispersion, has the same sign as r²SCAN+rVV10.", "zero_point_term_to_add_eV": {"r²SCAN+rVV10": 0.08}}, {"quantity": "reaction energy", "definition": "The energy of the path's end less that of the reactants apart. It's negative where the step releases energy. The product is the minimum in which this path ends, and may not be the lowest.", "eV": {"r²SCAN+rVV10": -0.5, "CCSD(T) on a cluster": -0.39, "HSE06-D3(BJ)": -0.34, "rev-vdW-DF2": -0.36, "RPBE": 0.27, "ωB97M-V on a cluster": -0.4}, "agreement": "The slab's 3 methods with dispersion agree on the sign, and span 0.16 eV, or 32% of r²SCAN+rVV10's value. RPBE, without dispersion, has the opposite sign to r²SCAN+rVV10.", "zero_point_term_to_add_eV": {"r²SCAN+rVV10": 0.14}}], "rate_constants": {"about": "log₁₀ of rates in s⁻¹ over one saddle at one site, by harmonic transition-state theory. Each takes its method's energies, and r²SCAN+rVV10's quantum vibrations of the atoms that the zero-point terms cover, with those under 50 cm⁻¹ raised to that. The spread is that of the methods with dispersion. It isn't the whole error, since tunnelling, other paths, anharmonic motion and the other atoms' entropy are left out. None is given where a barrier is too low for the theory, or from a molecule that the method binds by under 3kT. They haven't been checked against measurements, and aren't rates of growth or etching.", "tables": [{"of": "From the gas over the saddle. It's for a free site and an ideal gas at 1 Torr, and holds while adsorbed molecules mostly desorb again. None is given where they would mostly fill the site.", "rates": [{"celsius": 25, "log10_per_second": {"r²SCAN+rVV10": 0.5, "CCSD(T) on a cluster": -3.3, "HSE06-D3(BJ)": -2.4, "rev-vdW-DF2": -1.6, "RPBE": -13.5, "ωB97M-V on a cluster": -3.3}, "spread_in_decades": 3.8}, {"celsius": 250, "log10_per_second": {"r²SCAN+rVV10": 1.0, "CCSD(T) on a cluster": -1.2, "HSE06-D3(BJ)": -0.7, "rev-vdW-DF2": -0.2, "RPBE": -7.0, "ωB97M-V on a cluster": -1.2}, "spread_in_decades": 2.2}, {"celsius": 600, "log10_per_second": {"r²SCAN+rVV10": 1.3, "CCSD(T) on a cluster": 0.0, "HSE06-D3(BJ)": 0.3, "rev-vdW-DF2": 0.6, "RPBE": -3.5, "ωB97M-V on a cluster": 0.0}, "spread_in_decades": 1.3}]}, {"of": "From the adsorbed complex over the saddle. The molecule can desorb instead, so this doesn't rank gases by how readily they react.", "rates": [{"celsius": 25, "log10_per_second": {"r²SCAN+rVV10": 2.2, "CCSD(T) on a cluster": -1.1, "HSE06-D3(BJ)": 0.0, "rev-vdW-DF2": 0.6, "RPBE": -6.9, "ωB97M-V on a cluster": -0.8}, "spread_in_decades": 3.3}, {"celsius": 250, "log10_per_second": {"r²SCAN+rVV10": 6.1, "CCSD(T) on a cluster": 4.2, "HSE06-D3(BJ)": 4.8, "rev-vdW-DF2": 5.2, "RPBE": 0.9, "ωB97M-V on a cluster": 4.4}, "spread_in_decades": 1.9}, {"celsius": 600, "log10_per_second": {"r²SCAN+rVV10": 8.2, "CCSD(T) on a cluster": 7.0, "HSE06-D3(BJ)": 7.4, "rev-vdW-DF2": 7.6, "RPBE": null, "ωB97M-V on a cluster": 7.1}, "spread_in_decades": 1.2}]}, {"of": "Backwards from the path's end over the saddle.", "rates": [{"celsius": 25, "log10_per_second": {"r²SCAN+rVV10": 5.0, "CCSD(T) on a cluster": 2.9, "HSE06-D3(BJ)": 4.8, "rev-vdW-DF2": 5.2, "RPBE": 4.1, "ωB97M-V on a cluster": 2.8}, "spread_in_decades": 2.4}, {"celsius": 250, "log10_per_second": {"r²SCAN+rVV10": 8.4, "CCSD(T) on a cluster": 7.2, "HSE06-D3(BJ)": 8.3, "rev-vdW-DF2": 8.6, "RPBE": 7.9, "ωB97M-V on a cluster": 7.2}, "spread_in_decades": 1.4}, {"celsius": 600, "log10_per_second": {"r²SCAN+rVV10": 10.3, "CCSD(T) on a cluster": 9.5, "HSE06-D3(BJ)": 10.2, "rev-vdW-DF2": 10.3, "RPBE": 9.9, "ωB97M-V on a cluster": 9.5}, "spread_in_decades": 0.8}]}]}, "notes": ["A separate search over sites and conformers found no product of this equation alone that lies more than 0.05 eV below this path's."], "states": {"about": "All of these are r²SCAN+rVV10's, unless a key names another method. An atom's number is its place in the cell, and a bonded neighbour is any atom within about 1.3 times the sum of the covalent radii, which at a saddle can be a mere contact. Energies count from the surface before the step, with any arriving gas far away. An imaginary wavenumber is from DFT's curvature along a direction that the optimiser's model gave, so its size is roughly a lower limit. Stiff vibrations are the harmonic ones above 1300 cm⁻¹, of the atoms around the reacting bonds alone. A slab's gap and edges are those of the whole thin slab at its k-points, surface states and underside included, so they aren't the material's own. Where a molecule has no bound empty level, its LUMO is a state of its box. The dipole is the whole cell's, and is positive where its positive end is on top. Bader's charges are from VASP's smooth valence density, in basins that critic2 found, and in tests lay up to 0.23 e from those of our DFT code (about 6% of Si's, and 10% of H's). ", "in_order": [{"state": "the surface before the step", "is": "a minimum", "lengths_Å": {"Ti85–N99": 1.89}, "stiff_vibrations_per_cm": [3340], "bonded_neighbours_Å": {"Ti85": "F157 1.82, N99 1.89, N79 1.89, N94 1.90", "N99": "H132 1.03, Si72 1.72, Ti85 1.89"}, "bader_charges_e": {"Ti85": 2.15, "N99": -1.71}, "gap_eV": {"r²SCAN+rVV10": 2.92, "HSE06-D3(BJ)": 4.07}, "band_edges_from_the_vacuum_eV": {"r²SCAN+rVV10": {"highest_filled": -4.51, "lowest_empty": -1.59}, "HSE06-D3(BJ)": {"highest_filled": -5.1, "lowest_empty": -1.03}}, "dipole_e_Å": 0.53, "angles_deg": {"Ti85–N99–Si72": 132}}, {"state": "the arriving gas", "is": "a molecule of H₂O", "lengths_Å": {"O158–H159": 0.96}, "stiff_vibrations_per_cm": [1629, 3778, 3882], "bonded_neighbours_Å": {"O158": "H159 0.96, H160 0.96", "H159": "O158 0.96"}, "bader_charges_e": {"O158": -1.25, "H159": 0.62}, "homo_lumo_gap_eV": {"r²SCAN+rVV10": 7.19, "HSE06-D3(BJ)": 7.95}}, {"state": "the adsorbed complex", "is": "a minimum off the path, the lowest that was found with the gas whole, which may lie at another site", "energy_eV": -0.55, "lengths_Å": {"O158–H159": 0.98, "H159–F157": 1.77, "H159–Ti85": 2.93}, "stiff_vibrations_per_cm": [1649, 3307, 3525, 3841], "bonded_neighbours_Å": {"Ti85": "F157 1.86, N94 1.88, N99 1.89, N79 1.89", "F157": "Ti85 1.86", "O158": "H160 0.96, H159 0.98", "H159": "O158 0.98"}, "bader_charges_e": {"Ti85": 2.14, "F157": -0.74, "O158": -1.29, "H159": 0.66, "sum over the atoms from the gas": -0.01}, "gap_eV": {"r²SCAN+rVV10": 2.86, "HSE06-D3(BJ)": 4.01}, "dipole_e_Å": 0.62}, {"state": "the path's start", "is": "a minimum", "energy_eV": -0.38, "lengths_Å": {"Ti85–O158": 2.44, "N99–H159": 3.4, "O158–H159": 0.99, "Ti85–N99": 1.88}}, {"state": "the saddle", "is": "a saddle", "energy_eV": 0.08, "lengths_Å": {"Ti85–O158": 2.15, "N99–H159": 1.35, "O158–H159": 1.14, "Ti85–N99": 2.06}, "angles_deg": {"H159–O158–Ti85": 71, "N99–Ti85–O158": 68, "O158–H159–N99": 144, "Ti85–N99–H159": 71}, "imaginary_wavenumber_per_cm": 725, "stiff_vibrations_per_cm": [1543, 1782, 3339, 3663], "bonded_neighbours_Å": {"Ti85": "F157 1.86, N94 1.90, N79 1.91, N99 2.06, O158 2.15", "N99": "H132 1.03, H159 1.35, Si72 1.71, Ti85 2.06", "O158": "H160 0.97, H159 1.14, Ti85 2.15", "H159": "O158 1.14, N99 1.35"}, "bader_charges_e": {"Ti85": 2.19, "N99": -1.76, "O158": -1.3, "H159": 0.58, "sum over the atoms from the gas": -0.08}, "gap_eV": {"r²SCAN+rVV10": 2.6, "HSE06-D3(BJ)": 3.74}, "dipole_e_Å": 0.44}, {"state": "the path's end", "is": "a minimum", "energy_eV": -0.5, "lengths_Å": {"Ti85–O158": 1.95, "N99–H159": 1.02, "O158–H159": 2.02, "Ti85–N99": 2.14}, "stiff_vibrations_per_cm": [1622, 3183, 3338, 3778], "bonded_neighbours_Å": {"Ti85": "F157 1.88, N94 1.94, N79 1.96, N99 2.14, O158 1.95", "N99": "H159 1.02, H132 1.03, Si72 1.75, Ti85 2.14", "O158": "H160 0.96, Ti85 1.95", "H159": "N99 1.02"}, "bader_charges_e": {"Ti85": 2.23, "N99": -1.68, "O158": -1.24, "H159": 0.49, "sum over the atoms from the gas": -0.14}, "gap_eV": {"r²SCAN+rVV10": 2.53, "HSE06-D3(BJ)": 3.7}, "dipole_e_Å": 0.51}]}, "structures": {"about": "Positions in Å of the reacting groups and the atoms that hold them, with the vacuum along +z. The minima and saddles are r²SCAN+rVV10's. The slab is periodic in its plane, so two bonded atoms may be printed a cell apart.", "the path's start": "Si72 -1.16 2.41 11.56; N79 1.98 1.34 11.51; Ti85 1.61 1.93 13.28; N94 2.19 3.77 13.22; N99 -0.19 2.39 12.97; H132 -0.61 2.94 13.72; F157 2.83 1.50 14.72; O158 0.59 0.61 15.07; H159 0.48 -0.35 14.86; H160 1.47 0.66 15.48", "the saddle": "Si72 -1.16 2.42 11.57; N79 1.98 1.33 11.52; Ti85 1.80 1.97 13.31; N94 2.21 3.83 13.26; N99 -0.19 2.42 12.97; H132 -0.49 3.15 13.61; F157 2.95 1.33 14.62; O158 0.49 0.85 14.60; H159 -0.12 1.34 13.78; H160 0.75 -0.07 14.42", "the path's end": "Si72 -1.21 2.44 11.51; N79 1.94 1.33 11.55; Ti85 1.72 1.89 13.42; N94 2.18 3.76 13.27; N99 -0.28 2.51 12.99; H132 -0.38 3.43 13.43; F157 3.05 1.25 14.58; O158 0.61 1.14 14.83; H159 -0.82 1.95 13.66; H160 1.22 0.66 15.41"}, "run_times": ["search for the lowest product with the learned potential PET-MAD and D3(BJ), 2 runs (160 atoms): 611 to 774 s each on 16 vCPUs (AMD EPYC).", "search for the step's paths with the learned potential PET-MAD and D3(BJ) (160 atoms): 5,765 s on 16 vCPUs (AMD EPYC).", "starts for a second search with the learned potential PET-MAD and D3(BJ) (160 atoms): 527 s on 8 vCPUs (AMD EPYC).", "searches for saddles and their ends with a learned potential, and not DFT (160 atoms): 69 s on one shared H100.", "single points on a second search's paths with the learned potential PET-MAD and D3(BJ) (160 atoms): 129 s on 4 vCPUs (AMD EPYC).", "first guesses at the step's saddles with the learned potential PET-MAD and D3(BJ) (160 atoms): 649 s on 16 vCPUs (AMD EPYC).", "relaxations with a learned potential, and not DFT (160 atoms): 22 s on one shared H100.", "checks of the proposed structures with the learned potential PET-MAD and D3(BJ) (160 atoms): 38 s on 8 vCPUs (AMD EPYC).", "single points of a molecule or a capped cluster in HSE06-D3(BJ), ωB97M-V, r²SCAN+rVV10, in a triple-zeta basis, in PySCF, 5 runs (3 to 17 atoms): 12 to 124 s each on 8 vCPUs (AMD EPYC).", "CCSD(T) of a molecule or a capped cluster in a triple-zeta basis, with MP2 in a quadruple-zeta one, in PySCF, 4 runs (14 to 17 atoms): 244 to 592 s each on 16 vCPUs (AMD EPYC, Intel Xeon).", "CCSD(T) of a molecule or a capped cluster in a triple-zeta basis, with MP2 in a quadruple-zeta one, in PySCF (3 atoms): 6 s on 8 vCPUs (AMD EPYC)."]}